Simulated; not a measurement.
{"formula": "KCuVCl6", "space_group": "C2", "property": "magnetic ordering temperature, exchange couplings and magnons", "method": {"name": "r²SCAN+U+rVV10 (U = 1 eV on V) fit to collinear orders' energies, with a classical Monte Carlo", "program": "The DFT code and UppASD 6.0.2", "known_error": "On oxides and fluorides with a U it was mostly too low, and came within a quarter of the measured ordering temperature for 7 of 9 in our first test but only 1 of 11 in a second, where it gave 0.1 to 2 times the measured one, and it was far too high for a ferromagnetic iodide."}, "notes": ["These values belong to the calculated collinear order, which may well not be the real one, and another order would have others.", "The couplings are from the energies of collinear orders, with the relaxed crystal held. 15 runs were made, in cells of up to 18 atoms. The k-meshes have 45 to 96 points.", "This fit gave KCuF₃ five times its measured temperature, so with spins on Cu its temperatures may be far too high.", "The Curie–Weiss temperature is much rougher than an ordering temperature, and can have the wrong sign where couplings compete.", "A coupling's neighbours are the number of such pairs that an atom of its first site has, on average.", "With a U the couplings and magnons may still be too strong. Classical spins order too low, which can hide that in the temperature.", "The remaining notes are on the crystal's structure and ground state.", "r²SCAN binds monovalent Cu in halides too weakly against divalent Cu and the metal, by 0.3 to 0.5 eV for each Cu atom in our tests against measurement. So it makes the real CuCl, CuBr and CuI unstable, and halides with less Cu too stable.", "r²SCAN+U+rVV10 can choose the wrong magnetic order, or give one to a crystal that really has none.", "With a U, an order of the d orbitals can distort a crystal far more than it really does."], "caution": "Some of these results are doubtful; see the notes after them.", "structure": {"cell": {"a": 6.559, "b": 10.421, "c": 6.725, "beta": 94.49}, "sites": [["K", "2a", 0, 0, 0], ["Cu", "2b", 0, 0.6911, 0.5], ["V", "2b", 0, 0.3464, 0.5], ["Cl", "4c", 0.1227, 0.5282, 0.7059], ["Cl", "4c", 0.1657, 0.2123, 0.7306], ["Cl", "4c", 0.1914, 0.842, 0.6793]], "relaxed_in": "r²SCAN+U+rVV10 (U = 1 eV on V)", "starting_structure": "a calculated one from the Alexandria database"}, "values": {"curie_temperature_K": 14, "mean_field_temperature_K": 78, "curie_weiss_temperature_K": -58, "model_keeps_the_order": true, "magnon_bandwidth_meV": 39, "mean_spins_with_what_they_induce_μB": {"Cu": 1.0, "V": 2.0}, "chief_couplings": [{"pair": "Cu–V", "distance_Å": 3.59, "neighbours": 1, "spins": "opposed", "J_meV": -0.06}, {"pair": "Cu–V", "distance_Å": 3.66, "neighbours": 2, "spins": "opposed", "J_meV": -9.8}, {"pair": "Cu–Cu", "distance_Å": 6.16, "neighbours": 4, "spins": "parallel", "J_meV": 0.03}, {"pair": "Cu–Cu", "distance_Å": 6.56, "neighbours": 2, "spins": "parallel", "J_meV": -0.06}, {"pair": "V–V", "distance_Å": 6.16, "neighbours": 4, "spins": "parallel", "J_meV": 0.34}, {"pair": "V–V", "distance_Å": 6.56, "neighbours": 2, "spins": "parallel", "J_meV": -0.24}]}, "ground_state": {"method": "r²SCAN+U+rVV10", "program": "dft", "energy_above_hull_meV_per_atom": 22, "magnetic_order": "ferrimagnetic", "kind_of_order_is_decided_in_this_method": false}, "notes_on_the_results": {"notes": ["They are fitted to E = −Σ J e·e over pairs of unit vectors, so a positive J favours parallel spins. There are 7 couplings, out to 6.7 Å, which take in those of longer bonds. Of the couplings, 1 is too small to tell from none, and taken as none. The fit has no separate term for one bond within that reach, at 6.73 Å, so its coupling is either missing or taken in by others. The fit misses the energies by 0.02 meV per spin, where those energies span 20 meV per spin.", "All of one atom's couplings add up to: Cu +19.8, V +20.6 meV. In such a sum each counts as positive where it favours this order. In the model, parallel spins lie 20 meV per spin above this order, with the structure held.", "In the model this order is stable against every small turn, so no spiral, canting or other order lies lower.", "In one direction its order has next to no stiffness, since its layers or chains are hardly coupled or since couplings cancel, and a lone layer or chain of such spins never quite orders. So the Monte Carlo's figure is only an estimate: the temperature at which the order spreads across the finite sample that was simulated, or across one of its layers. Whether and where the real crystal orders would depend on its anisotropy and on quantum fluctuations, which are left out. In a ferrimagnet the Curie–Weiss temperature describes only the susceptibility far above the transition, and says little about the transition itself.", "The magnons are from linear spin-wave theory without anisotropy, and some spins twist almost freely, at least in one direction, so no stiffness is given for the long waves.", "With the same couplings, quantum spins that all had one S would have mean-field and Curie–Weiss temperatures (S + 1)/S times as large as these classical ones. But the model's moments differ in size, and if the real spins do too, no such factor holds.", "The remaining notes are on the crystal's structure and ground state.", "The crystal's relaxation began in space group P312 with 9 atoms in the primitive cell, and didn't keep that symmetry.", "The magnetic order is undecided, since the lowest states are too close to rank with confidence.", "The gap depends on the order: in r²SCAN+U+rVV10 and on the same k-points, another state, with opposed spins and no net moment, has a gap that is 0.10 eV wider.", "The crystal has moments on Cu, which has no U, and in our tests on such compounds the gap in r²SCAN+U+rVV10 was typically a third of HSE06's."]}, "run_times": {"this_property": ["r²SCAN+U+rVV10 single point, 15 runs (spin-polarised): from 11 s (9 atoms, 96 k-points) to 1.7 min (18 atoms, 48 k-points) on 16 vCPUs (Intel Xeon), summing to 9.6 min.", "UppASD, classical Heisenberg Monte Carlo temperature scan with the model's ground state and spin waves (2 spins and 9 couplings per cell, supercells of some thousands of spins): 23 s on 16 vCPUs (AMD EPYC).", "Together these used 2.7 vCPU-hours."]}}